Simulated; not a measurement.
{"formula": "HfSi2O6", "space_group": "C2/c", "property": "surface energy and band edges", "of": {"face": "(1 1 0)", "termination": "O, with HfO at 0.36 Å beneath it as cut"}, "method": {"name": "r²SCAN on a slab, with HSE06 for the band edges that are marked so", "program": "dft", "known_error": "In our tests on ten faces, ionisation energies were on average 0.4 eV off in HSE06 and 0.8 in r²SCAN, and up to 1.1 and 1.7 too low (MgO), and seven faces' affinities 0.3 and 0.4 eV off on average, and up to 0.9 and 1.2; the surface energy is untested."}, "notes": ["The band edges are the crystal's own, and leave out the face's states in the gap.", "The cut breaks 11.4 Hf–O (2.10 to 2.22 Å) bonds per nm², for the two new faces together.", "The slab is bare and stoichiometric. A learned potential (PET-OMat) chose its cut and starting positions, from which r²SCAN relaxed it, with its middle held. A reconstruction may have been missed.", "The values leave out spin–orbit coupling.", "The remaining notes are on the crystal's structure and ground state.", "The gap in r²SCAN is typically 20 to 30% too narrow, by our tests."], "caution": "Some of these results are doubtful; see the notes after them.", "values": {"surface_energy_J_per_m2": 1.03, "ionisation_energy_eV": 7.48, "electron_affinity_eV": 1.26, "ionisation_energy_hse06_eV": 8.25, "electron_affinity_hse06_eV": 0.81, "gap_at_face_eV": 5.41, "filled_surface_states_above_valence_top_eV": 0.33, "empty_surface_states_below_conduction_bottom_eV": 0.48, "tensile_surface_stress_averaged_over_directions_N_per_m": 2.3, "outer_atoms_move_out_from_slab_middle_A": {"O": 0.15}}, "structure": {"cell": {"a": 9.849, "b": 9.137, "c": 5.371, "beta": 109.33}, "sites": [["Hf", "4e", 0, 0.115, 0.25], ["Si", "8f", 0.2007, 0.4198, 0.2427], ["O", "8f", 0.1218, 0.0649, 0.6413], ["O", "8f", 0.1443, 0.2534, 0.212], ["O", "8f", 0.1441, 0.4996, 0.9589]], "relaxed_in": "r²SCAN", "starting_structure": "a calculated one from the Alexandria database", "slab": {"atoms": 54, "thickness_A": 19.5, "surface_cell": {"a": 5.37, "b": 6.72, "gamma": 76.0}}}, "ground_state": {"method": "r²SCAN", "program": "dft", "energy_above_hull_meV_per_atom": 50, "magnetic_order": "none"}, "notes_on_the_results": {"notes": ["Those differ slightly, which adds to the error of any difference between the runs, and can by itself fail a check.", "The gap is wider than any in our tests, so the band edges may be off by more than in those.", "The surface stress isn't converged with thickness: a thinner slab gives 2.7 N/m."]}, "run_times": {"this_property": ["The learned potential PET-OMat, first guess at the structure, which DFT may not use (18 atoms): 10 s on 4 vCPUs (Intel Xeon).", "The learned potential PET-OMat, screening and relaxations of candidate slabs, 3 runs (at most 128 atoms): from 3.8 min (1 face) to 22 min (14 faces) on 16 vCPUs (AMD EPYC), summing to 30 min.", "r²SCAN relaxation in a fixed cell, 3 runs (cell with vacuum): from 25 s (36 atoms, 9 k-points, 5 steps) to 3.3 min (54 atoms, 6 k-points, 6 steps) on 4 vCPUs, summing to 4.4 min.", "r²SCAN relaxation in a fixed cell, 2 runs (9 k-points, cell with vacuum): 24 s (54 atoms, 6 steps) and 55 s (90 atoms, 7 steps) on 16 vCPUs.", "r²SCAN single point, 8 runs: from 8 s (18 atoms, 54 k-points) to 70 s (54 atoms, 12 k-points, cell with vacuum) on 4 vCPUs, summing to 3.4 min.", "r²SCAN single point (54 atoms, 12 k-points, cell with vacuum): 52 s on 16 vCPUs (Intel Xeon).", "r²SCAN single point (90 atoms, 9 k-points, cell with vacuum): 5 s on one H100 GPU.", "r²SCAN single point with band energies, 3 runs (cell with vacuum): from 40 s (54 atoms, 12 k-points, bands at 29 k-points) to 98 s (90 atoms, 9 k-points, bands at 20 k-points) on 16 vCPUs (AMD EPYC), summing to 3.4 min.", "HSE06 single point with band energies (18 atoms, 24 k-points, bands at 3 k-points): 21 s on 16 vCPUs (AMD EPYC).", "r²SCAN single point with band energies, 2 runs (18 atoms, bands at 1 k-point): 4 s (24 k-points) and 5 s (36 k-points) on 4 vCPUs (AMD EPYC).", "HSE06 single point, 2 runs (cell with vacuum): 3.8 min (36 atoms, 6 k-points) and 5.5 min (54 atoms, 4 k-points) on 16 vCPUs (AMD EPYC).", "r²SCAN relaxation in a fixed cell (90 atoms, 6 k-points, cell with vacuum, 5 steps): 35 s on 16 vCPUs (AMD EPYC).", "r²SCAN single point, 2 runs (cell with vacuum): 11 s (54 atoms, 6 k-points) and 33 s (90 atoms, 12 k-points) on 16 vCPUs (AMD EPYC).", "HSE06 single point (54 atoms, 6 k-points, cell with vacuum): 75 s on 16 vCPUs (AMD EPYC).", "Together these used 13 vCPU-hours and 5 s of an H100.", "These runs were for 3 cuts of its faces together."]}}